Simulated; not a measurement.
{"formula": "KCaBeCl5", "space_group": "C2/c", "property": "effective masses", "method": {"name": "r²SCAN+rVV10 without spin–orbit coupling or phonons, as the bare bands' conductivity masses, averaged over each edge's carriers at 300 K", "program": "The DFT code and BoltzTraP2 26.3.1", "known_error": "We have no test on bands as narrow as its holes', whose masses depend strongly on the functional, and whose real carriers often hop as small polarons, while in our tests the electrons' masses of 12 semiconductors were 8% off HSE06's."}, "notes": ["A carrier's mass is the harmonic mean over directions.", "The distance to the next band is the least at one k-point, among the states within 0.1 eV of the edge.", "Coordinates of k are in the reciprocal axes of the conventional cell.", "The remaining notes are on the crystal's structure and ground state.", "The gap of a halide in r²SCAN+rVV10 is typically 25 to 35% too narrow, by our tests."], "structure": {"cell": {"a": 8.607, "b": 11.45, "c": 9.353, "beta": 114.03}, "sites": [["K", "4e", 0, 0.3559, 0.25], ["Ca", "4a", 0, 0, 0], ["Be", "4e", 0, 0.6871, 0.25], ["Cl", "4e", 0, 0.0977, 0.25], ["Cl", "8f", 0.1189, 0.2132, 0.6446], ["Cl", "8f", 0.1686, 0.4169, 0.9225]], "relaxed_in": "r²SCAN+rVV10", "starting_structure": "a calculated one from the Alexandria database"}, "values": {"electron_mass_mₑ": 0.66, "electron_masses_by_direction_mₑ": {"along b": 0.6, "normal to the ab plane": 0.65, "along a": 0.76}, "electron_density_of_states_mass_mₑ": 0.6, "effective_density_of_conduction_states_at_300_K_per_cm3": 1.2e+19, "conduction_bottom_at": "Γ", "distance_to_the_next_conduction_band_eV": 0.13, "hole_mass_mₑ": 6.0, "hole_masses_by_direction_mₑ": {"at 16° from the normal to the bc plane": 3.1, "at 16° from c": 9.7, "along b": 13}, "hole_density_of_states_mass_mₑ": 9.1, "effective_density_of_valence_states_at_300_K_per_cm3": 6.8e+20, "valence_top_at": "near k = (0, 0.26, 0)", "distance_to_the_next_valence_band_eV": 0.0}, "ground_state": {"method": "r²SCAN+rVV10", "program": "dft", "energy_above_hull_meV_per_atom": 34, "magnetic_order": "none"}, "run_times": {"this_property": ["r²SCAN+rVV10 single point with band energies, 5 runs (16 atoms, 24 k-points): from 16 s (bands at 44 k-points) to 36 s (bands at 320 k-points) on 16 vCPUs (Intel Xeon), summing to 2.1 min.", "r²SCAN+rVV10 single point with band energies (16 atoms, 24 k-points, bands at 1 k-point): 17 s on 4 vCPUs (Intel Xeon).", "BoltzTraP2, band interpolation and Boltzmann transport (16 atoms, 12 bands, 489 irreducible k-points): 4 s on 4 vCPUs (AMD EPYC).", "Together these used 36 vCPU-minutes."]}}